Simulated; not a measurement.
{"step": "NH2* → NH* + H*", "covered_by": "NH*, 6 in the cell, or 5.9 a nm²", "face": "Ru(0001)", "about": "Part of a network of reactions for the thermal atomic layer deposition of Ru on itself. The slab was cut from the crystal at rev-vdW-DF2's lattice (a = 2.711, c = 4.276 Å), and is 6.4 Å thick, with its lowest 50% of atoms held. In rev-vdW-DF2's tests of this slab with Cl, CO and an adatom, a finer k-mesh than the energies' moved an energy of adsorption by up to 0.01 eV (0.5%), a wider cell (where the site was the same) by 0.01 eV (0.6%), and more held layers by 0.07 eV (3.3%), where the percentages are of those energies' mean size.", "method": "Plane-wave PAW DFT in our DFT code. rev-vdW-DF2 made the structures and vibrations, from starts that learned potentials proposed, and r²SCAN+rVV10, optB88-vdW and RPBE are single points on those structures. optB88-vdW is close kin to rev-vdW-DF2, so their agreement shows little. RPBE has no dispersion, so it binds large fragments too weakly, to the slab and to each other. A star marks what is adsorbed. Energies are electronic, with no zero-point energy unless they say so. PET-MAD ran with D3 dispersion. The slab is Ru64, with its lowest 32 atoms held, in a cell of 1.02 nm² by 22.5 Å, with a dipole correction. Its k-mesh is 2×2 shifted for structures and 3×3 shifted for energies, which are extrapolated from a Gaussian smearing of 0.2 eV. Each energy had a search for lower electronic states. rev-vdW-DF2's also tested for a magnet, and the other methods have spin only where it found one. In a bond or a structure the slab's atoms are marked (s) and the layer's (l), and z is from the slab's highest atom under the layer alone. Atoms count as bonded within 1.22 times the sum of their covalent radii plus 0.1 Å, and hollows of different stacking aren't told apart. Wavenumbers are with the slab held still, so by the reduced mass the stretch of a bond to one of its atoms is too low, by up to about half where that atom is much the lighter. The layer is held still too, so the stretch of a heavy atom's bond to one of its light atoms can be several times too low. The layer's copies are spectators, and whatever the equation names is added to them. Every structure has that same count, which stay whole on the slab but are arranged anew, and its energy is taken against the layer alone, as its own search arranged it, which needn't be the lowest way. What is added can squeeze the spectators into the rest of a small cell, which can cost more than on a wide face at this coverage. Only a metal atom that is added, bare or in a complex, may bond to spectators, and not if one of its ligands is their like. Any other bond to one counts as another species, and so as another step. Whether such a layer would form, or last at a process's temperature, isn't tested here. Each reactant and product is at its lowest found, in a cell of its own with the whole layer.", "the_layer_alone_in_rev-vdW-DF2": {"copies_by_their_bonds": {"N to 3 Ru": 6}}, "search": "The learned potential PET-MAD began 18 scans and 40 guesses with the bonds half made, tried tops in 112 further arrangements of the spectators, and refined the lowest. DFT tried 3 of its lowest paths, and a lower one may exist. Moves between sites, of the spectators too, are taken to be faster than the step.", "known_errors": ["Against 15 barriers of small molecules on Ru, Rh, Ir and NiAl, derived from measurements (three are those of functionals that match molecular beams, one of them RPBE), the mean absolute error was 0.41 eV (46% of the mean size) in rev-vdW-DF2, 0.50 (55%) in r²SCAN+rVV10, 0.35 (39%) in optB88-vdW and 0.16 (18%) in RPBE. On average rev-vdW-DF2 put the 7 from the gas 0.56 eV (77%) too low, the 5 splittings on the surface 0.29 eV (31%) too low and the 3 recombinations 0.28 eV (22%) too high. In rev-vdW-DF2, 29 differences between them of over 0.2 eV (0.87 on average) were 58% off, and 86% had the right sign. So rev-vdW-DF2 missed our pass mark (0.2 eV and 25%, with differences under 50% off and 85% right in sign). RPBE met it. Trends between faces are barely tested. No measured case had a halogen, a precursor or a large ligand, or was on Mo or a silicide.", "That check is of clean faces. Among spectators only two values were checked, water's binding among O on Ru and CO's barrier to burning among O on Rh (with 0.44 of a layer, against the measured 0.5), and the mean absolute error was 0.18 eV (20% of the mean size) in rev-vdW-DF2, 0.33 (37%) in r²SCAN+rVV10, 0.18 (21%) in optB88-vdW and 0.27 (30%) in RPBE. These are too few for a pass.", "A lower arrangement may exist. A fragment that is no step's reactant has seldom had such a start.", "Of 161 random states and tops on covered faces, a search twice as long from another seed found one lower by over 0.1 eV for 29 (18%), by 1.12 eV at most, and only a higher one for 25. It found one for 1 of the 2 that had none.", "In 14 random cases with no spin in the narrower cells, VASP's r²SCAN+rVV10 gave the saddles' heights over their two ends within 0.008 eV of this program's on average (1.0% of their mean size), and 0.04 eV at worst."], "outcome": "The top is a saddle that was converged on DFT's forces, with a negative curvature along its mode. DFT relaxations from its two sides gave the structures before and after it. Those could stop at 0.05 eV/Å, so either may be a shelf and no true minimum.", "top_above_the_reactants_eV": {"covered": {"rev-vdW-DF2": 0.94, "r²SCAN+rVV10": 1.01, "optB88-vdW": 1.01, "RPBE": 1.03, "range": "0.09 eV, 9% of their mean size (0.07 eV without RPBE)"}, "clean": {"rev-vdW-DF2": 0.69, "r²SCAN+rVV10": 0.69, "optB88-vdW": 0.75, "RPBE": 0.79}}, "top_above_the_products_eV": {"covered": {"rev-vdW-DF2": 1.32, "r²SCAN+rVV10": 1.25, "optB88-vdW": 1.29, "RPBE": 1.37, "range": "0.12 eV, 9% of their mean size (0.07 eV without RPBE)"}, "clean": {"rev-vdW-DF2": 1.37, "r²SCAN+rVV10": 1.46, "optB88-vdW": 1.37, "RPBE": 1.34}}, "reaction_energy_eV": {"covered": {"rev-vdW-DF2": -0.38, "r²SCAN+rVV10": -0.24, "optB88-vdW": -0.28, "RPBE": -0.34, "range": "0.14 eV, 45% of their mean size (0.14 eV without RPBE)", "signs": "agree"}, "clean": {"rev-vdW-DF2": -0.68, "r²SCAN+rVV10": -0.77, "optB88-vdW": -0.62, "RPBE": -0.55}}, "rise_of_the_top_from_the_clean_face_eV": {"rev-vdW-DF2": 0.44, "r²SCAN+rVV10": 0.5, "optB88-vdW": 0.44, "RPBE": 0.45, "range": "0.06 eV, 13% of their mean size (0.06 eV without RPBE)", "signs": "agree"}, "rates": {"about": "By transition-state theory, at kT/h over the highest in free energy of the top and the two sides, with no tunnelling, diffusion or count of equivalent paths. Where two fragments meet, a constant is per site, and is to be multiplied by both coverages. The adsorbate's atoms vibrate harmonically on a rigid slab, with imaginary modes and those under 50 cm⁻¹ raised to that, which understates the entropy of what is loosely bound. They leave out the layer's own vibrations and the entropy of its arrangements.", "°C": [200, 300, 400], "forward": {"rev-vdW-DF2_zero_point_change_to_the_top_eV": -0.18, "rev-vdW-DF2_prefactor_over_the_top_at_300_°C_per_s": "8.8e+12", "log10_rate_constant_per_s": {"rev-vdW-DF2": [4.8, 6.3, 7.3], "r²SCAN+rVV10": [4.0, 5.6, 6.7], "optB88-vdW": [4.0, 5.6, 6.7], "RPBE": [3.8, 5.4, 6.6], "range": [1.0, 0.9, 0.7], "range_without_RPBE": [0.8, 0.7, 0.6]}}, "backward": {"rev-vdW-DF2_zero_point_change_to_the_top_eV": -0.02, "rev-vdW-DF2_prefactor_over_the_top_at_300_°C_per_s": "1.4e+13", "log10_rate_constant_per_s": {"rev-vdW-DF2": [-0.8, 1.7, 3.4], "r²SCAN+rVV10": [0.0, 2.3, 4.0], "optB88-vdW": [-0.5, 1.9, 3.7], "RPBE": [-1.3, 1.2, 3.1], "range": [1.3, 1.1, 0.9], "range_without_RPBE": [0.8, 0.6, 0.6]}}}, "in_rev-vdW-DF2": {"apart": {"NH2*": "N to 2 Ru", "H*": "H to 3 Ru", "NH*": "N to 3 Ru"}, "along_the_path": {"before": {"eV_against_the_top_on_the_structures_mesh": -0.94, "parting_N1–H2_Å": 1.02, "bonded": "N to 2 Ru"}, "top": {"eV_against_the_top_on_the_structures_mesh": 0.0, "parting_N1–H2_Å": 1.45, "bonded": "N to 3 Ru; H to 1 Ru"}, "after": {"eV_against_the_top_on_the_structures_mesh": -1.14, "parting_N1–H2_Å": 3.05, "bonded": "N to 3 Ru; H to 3 Ru"}}, "at_the_top": {"bonds_to_the_slab_Å": {"N1–Ru(s)": [2.04, 2.05, 2.13], "H2–Ru(s)": [1.71]}, "own_bonds_Å": {"N1–H3": 1.03}, "bader_charge_e": -0.53, "bader_charges_e": {"N1": -0.96, "H2": 0.05, "H3": 0.37}, "work_function_eV": {"the_layer_alone": 3.56, "with_it": 3.27}, "wavenumbers_cm-1": "1113i 314 346 386 568 634 1004 1769 3347", "to_the_nearest_spectators_Å": ["N1–N(l) 3.14", "H2–N(l) 3.31", "N1–N(l) 4.03"], "structure_Å": "N1 0.00 0.00 1.31; H2 -1.27 0.63 1.58; H3 0.16 -0.08 2.32; Ru(s) -1.37 0.81 -0.11; Ru(s) 0.00 -1.41 -0.17; Ru(s) 1.32 0.82 -0.02; N(l) 2.66 1.68 1.20; N(l) -1.31 3.92 1.20; N(l) 2.71 -2.99 1.19"}}, "notes_on_the_results": {"doubts": ["The top is taken against the reactant's rearranged layer too."]}, "run_times": ["a search for a fragment's layers with the learned potential PET-MAD (104 atoms): 1,012 s on 16 vCPUs (AMD EPYC).", "anneals by molecular dynamics, and relaxations with a learned potential, and not DFT (76 atoms): 72 s on one shared H100.", "relaxations with a learned potential, and not DFT (76 atoms): 1 s on one shared H100.", "rev-vdW-DF2 relaxation of a slab in our DFT code, 4 runs (76 atoms): 35 to 54 s each on 16 vCPUs (AMD EPYC).", "rev-vdW-DF2 single point on a slab in our DFT code, with a search for lower electronic states, 3 runs (76 to 79 atoms): 16 to 335 s each on 16 vCPUs (AMD EPYC).", "a search for a fragment's poses with the learned potential PET-MAD (67 atoms): 60 s on 16 vCPUs (AMD EPYC).", "a search for a step's saddles with the learned potential PET-MAD, 2 runs (67 to 79 atoms): 300 to 800 s each on 16 vCPUs (AMD EPYC).", "a search for a fragment's poses among spectators with the learned potential PET-MAD (79 atoms): 79 s on 16 vCPUs (AMD EPYC).", "rev-vdW-DF2 search for a saddle and its ends in our DFT code, with the learned potential PET-MAD choosing the steps (79 atoms): 469 s on 16 vCPUs (AMD EPYC).", "r²SCAN+rVV10 single point on a slab in our DFT code, with a search for lower electronic states, 2 runs (76 to 79 atoms): 106 to 134 s each on 16 vCPUs (AMD EPYC).", "optB88-vdW single point on a slab in our DFT code, with a search for lower electronic states, 2 runs (76 to 79 atoms): 30 to 42 s each on 16 vCPUs (AMD EPYC).", "RPBE single point on a slab in our DFT code, with a search for lower electronic states, 2 runs (76 to 79 atoms): 26 to 30 s each on 16 vCPUs (AMD EPYC).", "rev-vdW-DF2 force constants of an adsorbate by finite differences in our DFT code (79 atoms): 257 s on 16 vCPUs (AMD EPYC)."]}